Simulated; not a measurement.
{"material": "Au(111) on Ni₂B(112) (CuAl₂ structure)", "family": "metal films on borides", "design": {"metal": "Au(111)", "substrate": "Ni2B(112)"}, "interface": "Au(111) on Ni₂B(112) (CuAl₂ structure)", "metal_structure": "fcc", "model": "A clean film on a clean face, at 0 K. It is strained to a common cell with at least six of its atoms to a layer, and never to a smaller one or a multiple of that, even where the two lattices match, so it usually meets the face at many different sites. The work of adhesion is the work to part them, or twice the metal's surface energy if that is less. The contact angle follows from it by the Young–Dupré equation.", "method": "r²SCAN+rVV10 with PAW at 450 eV, in the DFT code. The learned potential PET-MAD searched for the face's reconstruction and the film's placing, and DFT relaxed the lowest that it found, with the ceramic's lower half held and the film's outer layers rigid. There is no dipole correction. The metal's surface energy is for the film's own strain, by r²SCAN+rVV10, with its own PAW datasets and a smooth cutoff centred on 420 eV. The crystal was strained in the plane as the film is, and its planes' spacing was relaxed. A slab of eight such planes, with one cell in the plane and so no room to reconstruct, was relaxed along its normal, and counted from that crystal. Left free, its planes had moved sideways by under 0.5 Å. With no strain that method gives 1.21 J/m², against 1.22 at 450 eV in the DFT code. Each material's crystal, the ceramic's surface energy and an insulator's band edges were calculated once beforehand, and aren't among this design's timed runs. The crystals and edges are from the DFT code, and a surface energy whose method isn't given above is from the DFT code.", "check_against_measurements": {"summary": "The work of adhesion was compared with published wetting, mostly read at second hand (Samsonov 1973, Passerone 2006 and 2007, and others). Nearly all is of liquid drops, whose works were divided by 0.78, the median ratio of the liquids' measured tensions to the calculated surface energies. On 18 pairs, changes were 1.21 J/m² off, against 1.36 for predicting none. All 18 were calculated to wet fully, though 13 were measured at over 90°, perhaps on oxidised faces. Each value is then twice the metal's surface energy, whatever the substrate. With one disputed pair, Cu on TiB₂, the method is no better than predicting no change. The height is unchecked. Those pairs are all on TiB₂, ZrB₂ and HfB₂, so the other borides are unchecked, as are films of Sb, Bi and compounds.", "properties": {"work of adhesion": {"bar": "missed, with an error in a change of 1.21 J/m² where at most 0.45 was allowed, and 55% of signs right where 80% were needed", "least_change_taken_as_resolved": "1.3 J/m²"}}}, "caution": "Some of these results are doubtful; see the notes after them.", "work_of_adhesion_J_per_m2": 2.9, "work_to_part_J_per_m2": 3.14, "work_to_part_before_sides_relax_J_per_m2": 3.31, "work_to_part_by_PET_MAD_J_per_m2": 2.33, "given_back_as_sides_relax_J_per_m2": {"film": 0.1, "ceramic": 0.06}, "contact_angle_degrees": 0, "metal_surface_energy_J_per_m2": 1.45, "ceramic_surface_energy_mean_of_both_faces_J_per_m2": 2.88, "first_layer_above_highest_ceramic_atom_angstrom": 1.58, "first_layer_to_nearest_ceramic_atom": {"Au–Ni": {"least_angstrom": 2.5, "mean_angstrom": 2.59, "film_atoms": 7, "film_atoms_near_the_least": 7, "near_means_within_angstrom": 0.35}, "Au–B": {"least_angstrom": 2.18, "mean_angstrom": 2.65, "film_atoms": 7, "film_atoms_near_the_least": 2, "near_means_within_angstrom": 0.35}}, "in_the_top_angstrom_of_a_cell_of_the_bare_face": "3 Ni and 2 B", "area_angstrom2": 56.5, "film_principal_strains": [0.0593, 0.0472], "angle_as_laid_between_film_shortest_in_plane_bond_and_face_shortest_repeat_degrees": 18.9, "k_mesh": [4, 4, 1], "crystals": ["Ni₂B is indexed in I4/mcm, with a = 4.919 Å, c = 4.199 Å, as DFT relaxed it. It started from the Crystallography Open Database's entry 1511265, which PET-MAD relaxed first."], "structure_relaxed_by_PET_MAD": {"cell_angstrom": [[-6.957, 4.063, 0.0], [-6.957, -4.063, 0.0], [0.0, 0.0, 27.849]], "elements": ["Ni", "Ni", "Ni", "Ni", "B", "B", "Ni", "Ni", "B", "B", "Ni", "Ni", "Ni", "Ni", "Ni", "Ni", "Ni", "Ni", "B", "B", "B", "B", "Ni", "Ni", "Ni", "Ni", "Ni", "Ni", "Ni", "Ni", "B", "B", "B", "B", "Ni", "Ni", "Ni", "Ni", "Ni", "Ni", "Ni", "Ni", "B", "B", "B", "B", "Ni", "Ni", "Ni", "Ni", "Ni", "Ni", "B", "B", "Ni", "Ni", "B", "B", "Ni", "Ni", "Au", "Au", "Au", "Au", "Au", "Au", "Au", "Au", "Au", "Au", "Au", "Au", "Au", "Au", "Au", "Au", "Au", "Au", "Au", "Au", "Au", "Au", "Au", "Au", "Au", "Au", "Au", "Au"], "positions_angstrom": [[-1.74, 0.686, 5.5], [-8.696, 0.686, 5.5], [-10.957, -0.437, 6.013], [-4.0, -0.437, 6.013], [-3.392, 1.641, 6.047], [-10.349, 1.641, 6.047], [-6.436, 3.626, 6.013], [-6.436, -0.437, 6.013], [-7.044, -2.422, 6.047], [-7.044, 1.641, 6.047], [-8.696, -1.335, 6.594], [-8.696, 2.728, 6.594], [-5.218, 1.639, 6.922], [-5.218, -2.424, 6.922], [-7.523, -3.39, 7.808], [-7.523, 0.673, 7.808], [-2.913, 0.673, 7.808], [-9.87, 0.673, 7.808], [-6.936, -1.365, 7.744], [-6.936, 2.698, 7.744], [-10.457, -1.364, 7.745], [-3.5, -1.364, 7.745], [-12.174, -0.339, 8.351], [-5.218, -0.339, 8.351], [-8.696, -1.292, 8.962], [-8.696, 2.77, 8.962], [-4.044, 1.766, 9.569], [-4.044, -2.297, 9.569], [-6.39, 1.766, 9.569], [-6.39, -2.297, 9.569], [-10.435, -0.265, 9.569], [-3.478, -0.265, 9.569], [-6.956, -0.265, 9.569], [-6.956, 3.798, 9.569], [-1.74, 0.761, 10.171], [-8.699, 0.762, 10.176], [-12.172, -0.175, 10.792], [-5.217, -0.191, 10.784], [-7.527, -1.215, 11.351], [-7.528, 2.876, 11.351], [-9.873, -1.186, 11.359], [-2.918, -1.216, 11.362], [-6.924, -3.224, 11.425], [-6.946, 0.844, 11.397], [-3.498, 0.84, 11.403], [-10.472, 0.838, 11.441], [-5.214, 1.901, 12.131], [-5.216, -2.174, 12.188], [-1.731, 0.786, 12.55], [-8.713, 0.783, 12.567], [-10.948, -0.097, 13.247], [-4.02, -0.08, 13.17], [-3.389, 1.902, 13.072], [-10.379, 1.914, 13.148], [-13.404, -0.096, 13.223], [-6.424, -0.078, 13.147], [-7.009, -2.154, 13.129], [-7.045, 1.9, 13.055], [-8.641, -1.284, 13.788], [-8.727, 2.803, 13.774], [-17.597, -1.039, 15.539], [-13.616, -2.099, 15.218], [-17.78, 1.852, 15.21], [-15.096, 0.708, 15.346], [-19.172, -3.577, 15.477], [-23.192, 0.56, 15.366], [-20.493, -0.861, 15.568], [-18.705, 0.056, 17.742], [-15.661, -0.659, 17.7], [-12.6, -1.251, 17.707], [-16.566, 2.321, 17.668], [-20.652, -2.487, 17.768], [-17.65, -2.912, 17.765], [-21.635, 0.606, 17.714], [-19.968, 1.121, 19.982], [-16.986, 0.541, 19.982], [-14.005, -0.04, 19.982], [-11.024, -0.62, 19.982], [-21.956, -1.2, 19.982], [-18.974, -1.781, 19.982], [-15.993, -2.361, 19.982], [-17.318, -1.2, 22.349], [-14.336, -1.781, 22.349], [-18.312, 1.702, 22.349], [-15.33, 1.121, 22.349], [-19.305, -3.522, 22.349], [-23.281, -0.04, 22.349], [-20.299, -0.62, 22.349]]}, "structure_relaxed_by_DFT": {"cell_angstrom": [[-6.957, 4.063, 0.0], [-6.957, -4.063, 0.0], [0.0, 0.0, 27.849]], "elements": ["Ni", "Ni", "Ni", "Ni", "B", "B", "Ni", "Ni", "B", "B", "Ni", "Ni", "Ni", "Ni", "Ni", "Ni", "Ni", "Ni", "B", "B", "B", "B", "Ni", "Ni", "Ni", "Ni", "Ni", "Ni", "Ni", "Ni", "B", "B", "B", "B", "Ni", "Ni", "Ni", "Ni", "Ni", "Ni", "Ni", "Ni", "B", "B", "B", "B", "Ni", "Ni", "Ni", "Ni", "Ni", "Ni", "B", "B", "Ni", "Ni", "B", "B", "Ni", "Ni", "Au", "Au", "Au", "Au", "Au", "Au", "Au", "Au", "Au", "Au", "Au", "Au", "Au", "Au", "Au", "Au", "Au", "Au", "Au", "Au", "Au", "Au", "Au", "Au", "Au", "Au", "Au", "Au"], "positions_angstrom": [[-1.74, 0.686, 5.5], [-8.696, 0.686, 5.5], [-10.957, -0.437, 6.013], [-4.0, -0.437, 6.013], [-3.392, 1.641, 6.047], [-10.349, 1.641, 6.047], [-6.436, 3.626, 6.013], [-6.436, -0.437, 6.013], [-7.044, -2.422, 6.047], [-7.044, 1.641, 6.047], [-8.696, -1.335, 6.594], [-8.696, 2.728, 6.594], [-5.218, 1.639, 6.922], [-5.218, -2.424, 6.922], [-7.523, -3.39, 7.808], [-7.523, 0.673, 7.808], [-2.913, 0.673, 7.808], [-9.87, 0.673, 7.808], [-6.936, -1.365, 7.744], [-6.936, 2.698, 7.744], [-10.457, -1.364, 7.745], [-3.5, -1.364, 7.745], [-12.174, -0.339, 8.351], [-5.218, -0.339, 8.351], [-8.696, -1.292, 8.962], [-8.696, 2.77, 8.962], [-4.044, 1.766, 9.569], [-4.044, -2.297, 9.569], [-6.39, 1.766, 9.569], [-6.39, -2.297, 9.569], [-10.435, -0.265, 9.569], [-3.478, -0.265, 9.569], [-6.956, -0.265, 9.569], [-6.956, 3.798, 9.569], [-1.741, 0.758, 10.169], [-8.701, 0.759, 10.173], [-12.175, -0.189, 10.783], [-5.219, -0.207, 10.772], [-7.534, -1.228, 11.336], [-7.532, 2.865, 11.338], [-9.873, -1.196, 11.348], [-2.915, -1.226, 11.349], [-6.934, -3.242, 11.393], [-6.954, 0.826, 11.368], [-3.492, 0.824, 11.377], [-10.465, 0.821, 11.406], [-5.217, 1.887, 12.107], [-5.22, -2.193, 12.157], [-1.735, 0.769, 12.537], [-8.714, 0.764, 12.549], [-10.956, -0.107, 13.214], [-4.039, -0.094, 13.129], [-3.39, 1.881, 13.035], [-10.389, 1.898, 13.11], [-13.402, -0.107, 13.194], [-6.414, -0.093, 13.105], [-7.008, -2.168, 13.094], [-7.046, 1.877, 13.019], [-8.643, -1.3, 13.751], [-8.733, 2.777, 13.732], [-17.598, -1.044, 15.466], [-13.654, -2.103, 15.183], [-17.808, 1.829, 15.158], [-15.091, 0.694, 15.279], [-19.176, -3.567, 15.417], [-23.22, 0.539, 15.304], [-20.484, -0.871, 15.493], [-18.711, 0.076, 17.628], [-15.663, -0.676, 17.598], [-12.576, -1.245, 17.6], [-16.541, 2.329, 17.557], [-20.664, -2.494, 17.66], [-17.655, -2.896, 17.663], [-21.632, 0.617, 17.597], [-19.969, 1.134, 19.832], [-16.987, 0.554, 19.832], [-14.006, -0.027, 19.832], [-11.025, -0.607, 19.832], [-21.956, -1.188, 19.832], [-18.975, -1.768, 19.832], [-15.994, -2.348, 19.832], [-17.319, -1.188, 22.2], [-14.337, -1.768, 22.2], [-18.312, 1.714, 22.2], [-15.331, 1.134, 22.2], [-19.306, -3.509, 22.2], [-23.281, -0.027, 22.2], [-20.3, -0.607, 22.2]]}, "work_of_adhesion_is_capped": "The calculated work to part is larger than the metal's own work of cohesion, so the work of adhesion is the latter. The work to part is the interface's, and a margin of under about 0.1 J/m² doesn't settle which would break first.", "notes_on_the_results": {"warnings": ["To fit the cell, the film's area is enlarged by over 5%. The metal's surface energy is that strained film's. The comparison with measurements used unstrained ones, so it doesn't test this one.", "The work to part, the contact angle and any cap on the work of adhesion are the strained film's too. A thick film or a drop would shed the strain, and its values would need a less strained cell."]}, "run_times": ["search of a film's placings with PET-MAD (88 atoms): 106 s on 16 vCPUs (AMD EPYC).", "r²SCAN+rVV10 relaxation of a slab, 5 runs (28 to 88 atoms): 34 to 526 s each on 16 vCPUs (AMD EPYC, Intel Xeon).", "r²SCAN+rVV10 relaxation of a metal's crystal and slab, 4 runs (8 atoms): 27 to 64 s each on 16 vCPUs (AMD EPYC, Intel Xeon)."]}